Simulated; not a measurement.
{"formula": "Sc2Sn3", "space_group": "Fdd2", "property": "Mössbauer parameters", "of": {"nucleus": "119Sn"}, "method": {"name": "r²SCAN", "program": "dft", "known_error": "In our tests its isomer shifts missed 27 measured ones by 0.12 mm/s on average, and its splittings were typically a quarter off, and too large for tin(II)."}, "notes": ["The parameters are for atoms at rest. Velocities are for the γ ray of 23.87 keV. The splitting has the sign of eQVzz, for the excited level's tabulated quadrupole moment Q of −132 mb (Stone, IAEA, INDC(NDS)-0833, 2021). A site's number counts its element's sites in the structure's order.", "The isomer shift is against CaSnO₃ or SnO₂, from the density at the nucleus by a straight line that is fitted to the measured shifts of 27 sites. How well it ranks similar crystals hasn't been tested.", "Spin–orbit coupling is left out, which can move the gradients at and beside Sn. In our tests it moved some heavy elements' by next to nothing, and Bi's in Bi₂Se₃ by over half."], "values": {"sites": {"Sn1": {"isomer_shift_mm_per_s": 2.11, "quadrupole_splitting_mm_per_s": -1.89, "Vzz_1e21_V_per_m2": 21.8, "asymmetry": 0.52, "Vzz_axis": "along c"}, "Sn2": {"isomer_shift_mm_per_s": 2.2, "quadrupole_splitting_mm_per_s": 1.83, "Vzz_1e21_V_per_m2": -21.7, "asymmetry": 0.33, "Vzz_axis": "at 22° to its shortest bond (to Sc)"}}, "mean_isomer_shift_mm_per_s": 2.17}, "structure": {"cell": {"a": 10.454, "b": 14.968, "c": 5.942}, "sites": [["Sc", "16b", 0.0323, 0.1959, 0], ["Sn", "8a", 0, 0, 0.0539], ["Sn", "16b", 0.0552, 0.103, 0.5324]], "relaxed_in": "r²SCAN", "starting_structure": "a calculated one from the Alexandria database"}, "ground_state": {"method": "r²SCAN", "program": "dft", "energy_above_hull_meV_per_atom": 84, "magnetic_order": "none"}, "notes_on_the_results": {"notes": ["By Löwdin's projections, Sn1's valence shell holds 1.49 s and 2.95 p electrons, of which the p orbital along the axis of Vzz holds 0.79 electrons, and the two across it 1.08 each on average; Sn2's valence shell holds 1.50 s and 2.83 p electrons, of which the p orbital along the axis of Vzz holds 1.14 electrons, and the two across it 0.84 each on average. These counts move charge from anions to cations, so they compare only between sites with like neighbours, and to about 0.03 electron. In our tests such counts followed large changes of a gradient, but not always those of about 10%. In a few test crystals an s electron was worth about +3.6 mm/s of shift, and a p electron −0.4."]}, "run_times": {"this_property": ["r²SCAN single point with electric field gradients, 2 runs (10 atoms): 26 s (864 k-points) and 41 s (2,025 k-points) on 16 vCPUs (AMD EPYC).", "r²SCAN single point (10 atoms, 480 k-points): 19 s on 16 vCPUs (AMD EPYC).", "Together these used 23 vCPU-minutes."]}}